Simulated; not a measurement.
{"formula": "RbYSe4", "space_group": "P4/nbm", "property": "band gap", "method": {"name": "HSE06, without phonons or spin–orbit coupling, but for the values that name the coupling", "program": "dft", "known_error": "In our tests on 150 semiconductors to which it gave 1 to 4 eV, HSE06 missed the measured gap by 0.3 eV on average, and was up to about 1 eV too narrow in ionic ones."}, "notes": ["HSE06's band edges were sought on its k-mesh, at points where the ground state's bands lie at or near their edges, and where its own levels pointed to a narrower gap. So a place that symmetry doesn't fix is usually taken from those bands, and is only rough.", "Coordinates of k are in the reciprocal axes of the conventional cell."], "values": {"band_gap_eV": 1.26, "gap_type": "indirect", "valence_top_at": "Γ", "conduction_bottom_at": "near k = (0.28, 0.28, 0.01)", "least_direct_gap_eV": 2.11, "least_direct_gap_at": "Γ", "band_gap_with_spin_orbit_eV": 1.25}, "structure": {"origin_choice": 2, "cell": {"a": 6.258, "c": 8.495}, "sites": [["Rb", "2a", 0.25, 0.25, 0], ["Y", "2b", 0.25, 0.25, 0.5], ["Se", "8m", 0.1144, 0.8856, 0.2989]], "relaxed_in": "r²SCAN+rVV10", "starting_structure": "a calculated one, made by putting other elements into a structure from the Materials Project or the Crystallography Open Database and relaxing it with the learned potential PET-OMat"}, "ground_state": {"method": "r²SCAN+rVV10", "program": "dft", "energy_above_hull_meV_per_atom": 0, "band_gap_eV": 0.76, "magnetic_order": "none"}, "notes_on_the_results": {"notes": ["The gap with spin–orbit coupling is HSE06's, less the 0.01 eV that the coupling takes from the gap in r²SCAN on this structure."]}, "run_times": {"this_property": ["HSE06 single point with band energies (12 atoms, 54 k-points, bands at 6 k-points): 51 s on 16 vCPUs (Intel Xeon).", "r²SCAN single point, 2 runs (12 atoms): 11 s (36 k-points) and 17 s (108 k-points) on 4 vCPUs (Intel Xeon).", "r²SCAN single point with band energies (12 atoms, 64 k-points, bands at 62 k-points): 13 s on 16 vCPUs (Intel Xeon).", "r²SCAN single point with band energies, 2 runs (12 atoms, 64 k-points): 19 s (bands at 14 k-points) and 21 s (bands at 11 k-points) on 4 vCPUs (Intel Xeon).", "r²SCAN+SOC single point with band energies (12 atoms, 54 k-points, with a search for the band edges over many further k-points): 16 s on 16 vCPUs (Intel Xeon).", "Together these used 26 vCPU-minutes.", "Of these, the runs added for a study of the band edges with spin–orbit coupling (methods run: r²SCAN, r²SCAN+SOC) used 12 vCPU-minutes.", "A calculation may also rest on runs that weren't added for it."]}}